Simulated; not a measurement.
{"formula": "Cs3LiCe2Se6", "space_group": "C2/m", "property": "electric field gradients and quadrupole couplings", "method": {"name": "r²SCAN+rVV10", "program": "dft", "known_error": "In our tests on 74 crystals, 83 quadrupole couplings of various elements lay typically 10% from the measured ones, and within 25% four times in five, though small ones can be far off."}, "notes": ["The gradients are for atoms at rest. Vzz is the tensor's principal value of largest size. A coupling is the size of eQVzz/h, for the isotope's tabulated quadrupole moment Q (Stone, IAEA, INDC(NDS)-0833, 2021). A site's number counts its element's sites in the structure's order.", "Spin–orbit coupling is left out, which can move the gradients at and beside Ce. In our tests it moved some heavy elements' by next to nothing, and Bi's in Bi₂Se₃ by over half.", "The remaining notes are on the crystal's structure and ground state.", "r²SCAN leaves the 4f electron of trivalent Ce at the Fermi level, which can make an insulator a metal. A partly filled 4f shell has several states in r²SCAN, and a calculation can end in one that is up to 0.1 eV per atom above the lowest.", "The gap in r²SCAN+rVV10 is typically 20 to 30% too narrow, by our tests."], "caution": "The crystal's structure or ground state is in some doubt; see the notes after the results.", "structure": {"cell": {"a": 7.392, "b": 12.838, "c": 8.593, "beta": 106.42}, "sites": [["Cs", "2a", 0, 0, 0], ["Cs", "4g", 0, 0.342, 0], ["Li", "2d", 0, 0.5, 0.5], ["Ce", "4h", 0, 0.1671, 0.5], ["Se", "4i", 0.2169, 0, 0.6809], ["Se", "8j", 0.2361, 0.3259, 0.6879]], "relaxed_in": "r²SCAN+rVV10", "starting_structure": "a calculated one from the Alexandria database"}, "values": {"sites": {"Cs1": {"Vzz_1e21_V_per_m2": -14.8, "asymmetry": 0.12, "isotope": "133Cs", "quadrupole_coupling_size_MHz": 1.23, "highest_NQR_line_MHz": 0.263}, "Cs2": {"Vzz_1e21_V_per_m2": -14.7, "asymmetry": 0.03, "isotope": "133Cs", "quadrupole_coupling_size_MHz": 1.22, "highest_NQR_line_MHz": 0.261}, "Li": {"Vzz_1e21_V_per_m2": 0.031, "asymmetry": 0.54, "Vzz_axis": "at 70° to its shortest bond (to Se)", "isotope": "7Li", "quadrupole_coupling_size_MHz": 0.03, "highest_NQR_line_MHz": 0.016}, "Ce": {"Vzz_1e21_V_per_m2": 5.12, "asymmetry": 0.07}, "Se1": {"Vzz_1e21_V_per_m2": 0.33, "asymmetry": 0.03}, "Se2": {"Vzz_1e21_V_per_m2": 0.57, "asymmetry": 0.41}}}, "ground_state": {"method": "r²SCAN+rVV10", "program": "dft", "energy_above_hull_meV_per_atom": 46, "magnetic_order": "none"}, "notes_on_the_results": {"notes": ["The remaining notes are on the crystal's structure and ground state.", "Its Ce comes out tetravalent, with no moment, which is doubtful in a compound without N, O, F or Cl: in our tests Ce was trivalent in all 30 such compounds that had a gap and a measured structure, though most of their formulas ask for that. So the real crystal, if it exists, may have moments on Ce, and then a narrower gap or none, whatever the method's usual error."]}, "run_times": {"this_property": ["r²SCAN+rVV10 single point with electric field gradients (12 atoms, 100 k-points): 29 s on 16 vCPUs (Intel Xeon)."]}}